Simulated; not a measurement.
{"formula": "C4H6O3", "space_group": "P2_1/c", "property": "band gap", "method": {"name": "HSE06, without phonons or spin–orbit coupling, but for the values that name the coupling", "program": "dft", "known_error": "In our tests on crystals of molecules or rare-gas atoms, HSE06's gap was 2 to 4.6 eV narrower than our G₀W₀'s and 3.8 narrower than one measured band gap, though 0.3 above one edge of absorption."}, "notes": ["HSE06's band edges were sought on its k-mesh, at points where the ground state's bands lie at or near their edges, and where its own levels pointed to a narrower gap. So a place that symmetry doesn't fix is usually taken from those bands, and is only rough.", "Coordinates of k are in the reciprocal axes of the conventional cell."], "caution": "The crystal's structure or ground state is in some doubt; see the notes after the results.", "structure": {"cell": {"a": 8.916, "b": 4.585, "c": 11.504, "beta": 113.88}, "sites": [["C", "4e", 0.1727, 0.0906, 0.1573], ["C", "4e", 0.2615, 0.1599, 0.3951], ["C", "4e", 0.2947, 0.0591, 0.8454], ["C", "4e", 0.3069, 0.1601, 0.2814], ["H", "4e", 0.1143, 0.6326, 0.5053], ["H", "4e", 0.1355, 0.1064, 0.3764], ["H", "4e", 0.191, 0.5798, 0.294], ["H", "4e", 0.3545, 0.0714, 0.4815], ["H", "4e", 0.4107, 0.5487, 0.3976], ["H", "4e", 0.5172, 0.2121, 0.2753], ["O", "4e", 0.0347, 0.1981, 0.1247], ["O", "4e", 0.2124, 0.5969, 0.5884], ["O", "4e", 0.4623, 0.0555, 0.3012]], "relaxed_in": "r²SCAN+rVV10", "starting_structure": "a measured one from the Crystallography Open Database"}, "values": {"band_gap_eV": 6.28, "gap_type": "indirect", "valence_top_at": "near k = (0, 0.45, 0)", "conduction_bottom_at": "Γ", "least_direct_gap_eV": 6.36, "least_direct_gap_at": "Γ", "band_gap_with_spin_orbit_eV": 6.28}, "ground_state": {"method": "r²SCAN+rVV10", "program": "dft", "energy_above_hull_meV_per_atom": 227, "band_gap_eV": 5.06, "magnetic_order": "none"}, "notes_on_the_results": {"notes": ["Spin–orbit coupling doesn't change the gap in r²SCAN on this structure, and so is taken not to change HSE06's.", "The remaining notes are on the crystal's structure and ground state.", "Its volume ends 7% smaller than in the measured structure from which it began. The calculation leaves out thermal and zero-point expansion.", "Another structure of this formula, a measured one (COD 1513282) in space group P2_1/c too, made of separate C₄H₆O₃ molecules whose atoms are bonded differently, lies 18 meV per atom below the crystal."]}, "run_times": {"this_property": ["HSE06 single point with band energies (52 atoms, 12 k-points, bands at 7 k-points): 20 s on 16 vCPUs (AMD EPYC).", "r²SCAN single point, 2 runs (52 atoms): 7 s (30 k-points) and 12 s (96 k-points) on 16 vCPUs (AMD EPYC).", "r²SCAN single point with band energies, 3 runs (52 atoms, 30 k-points): from 6 s (bands at 8 k-points) to 27 s (bands at 72 k-points) on 16 vCPUs, summing to 41 s.", "r²SCAN+SOC single point with band energies (52 atoms, 30 k-points, with a search for the band edges over many further k-points): 22 s on 16 vCPUs (AMD EPYC).", "Together these used 27 vCPU-minutes.", "Of these, the runs added for a study of the band edges with spin–orbit coupling (methods run: r²SCAN, r²SCAN+SOC) used 22 vCPU-minutes.", "A calculation may also rest on runs that weren't added for it."]}}